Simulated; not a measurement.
{"formula": "Nb12IrPt3", "space_group": "Pmmm", "property": "Mössbauer parameters", "of": {"nucleus": "193Ir"}, "method": {"name": "r²SCAN", "program": "dft", "known_error": "These runs use's own PAW data, which differ from the ground state's."}, "notes": ["Spin–orbit coupling is left out, which can move the gradients at and beside Ir and Pt. In our tests it moved some heavy elements' by next to nothing, and Bi's in Bi₂Se₃ by over half."], "structure": {"cell": {"a": 5.168, "b": 5.163, "c": 10.329}, "sites": [["Nb", "2i", 0.2519, 0, 0], ["Nb", "2j", 0.2495, 0, 0.5], ["Nb", "2r", 0, 0.5, 0.1241], ["Nb", "2r", 0, 0.5, 0.3751], ["Nb", "4v", 0.5, 0.2512, 0.2479], ["Ir", "1f", 0.5, 0.5, 0], ["Pt", "1h", 0.5, 0.5, 0.5], ["Pt", "2q", 0, 0, 0.2506]], "relaxed_in": "r²SCAN", "starting_structure": "a guess, made by putting other elements into another crystal's structure, and relaxing or resizing it with learned potentials"}, "values": {"sites": {"Ir": {"isomer_shift_mm_per_s": 1.69, "quadrupole_splitting_mm_per_s": 0.06, "Vzz_1e21_V_per_m2": 0.39, "asymmetry": 0.44, "Vzz_axis": "along a"}}}, "ground_state": {"method": "r²SCAN", "program": "dft", "energy_above_hull_meV_per_atom": 0, "magnetic_order": "none"}, "notes_on_the_results": {"notes": ["The parameters are for atoms at rest. Velocities are for the γ ray of 73 keV. The splitting has the sign of eQVzz, for the ground level's tabulated quadrupole moment Q of +751 mb (Stone, IAEA, INDC(NDS)-0833, 2021).", "At Ir, a coarser mesh of k-points changes the quadrupole splitting by 0.01 mm/s.", "By Löwdin's projections in the DFT code, Ir's d orbitals hold 7.79 electrons, and dxy + dx²−y² − (dxz + dyz)/2 − dz² is 0.00, with z along the axis of Vzz. These counts move charge from anions to cations, so they compare only between sites with like neighbours, and to about 0.03 electron. A positive imbalance makes Vzz more positive, but uneven p orbitals, which aren't counted, often outweigh it.", "The isomer shift is against Ir metal, from the density at the nucleus by a straight line that is fitted to the measured shifts of 7 sites. So few sites make the known error itself unsure, and five of them are complex ions, which we calculated in salts of our own choice."]}, "run_times": {"this_property": ["r²SCAN single point with electric field gradients (16 atoms, 648 k-points): 2.0 min on 4 vCPUs (Intel Xeon).", "r²SCAN single point with electric field gradients on a coarser k-mesh as a check (16 atoms, 320 k-points): 49 s on 4 vCPUs (Intel Xeon).", "r²SCAN single point (16 atoms, 320 k-points): 24 s on 16 vCPUs (AMD EPYC).", "Together these used 18 vCPU-minutes."]}}